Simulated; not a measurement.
{"material": "Mo₀.₇₅W₀.₂₅Te₂ on PtSTe", "family": "stacked monolayers of transition-metal dichalcogenides", "design": {"first": "PtSTe", "second": "Mo0.75W0.25Te2"}, "what": "The band offsets of one monolayer on another. The barrier for an electron is the second sheet's conduction edge less the first's, and for a hole the first's valence edge less the second's. Where a sheet's two faces are of different elements, the one named last faces the other sheet. A polar sheet's free structure may be given either way up. No sheet's stability was tested. Structures are Cartesian, in Å.", "method": "Each free sheet is relaxed in r²SCAN+rVV10 within its structure type, after a rough relaxation in PBEsol. Its band edges against the vacuum are HSE06's, with r²SCAN's shift by spin–orbit coupling. A slightly strained common cell, relaxed in r²SCAN+rVV10, adds the dipole that joining makes. It stands for a twisted or incommensurate stack, on which the spacing and binding depend. The sheets' mixing of states and screening of each other are left out, as are excitons, and an alloy is one ordered cell. All is in VASP, without spin polarisation.", "check_against_measurements": {"summary": "Five measured barriers for electrons, all between dichalcogenides of Mo, W or Pt, were missed by 0.07 eV on average, and the difference between two that share a sheet by 0.13 eV, against 0.29 for predicting no change. Three are differences of excitons' energies that neglect their binding, so are probably too small (Baranowski 2017, Catanzaro 2023, Zhao 2024), one is converted from a valence offset (Li 2021, with Goryca 2019's gaps), and the only one from tunnelling spectra was missed by 0.26 eV (Zhang 2025). No polar sheet, no sheet of Zr, Hf or Pd, and no gap or binding energy was checked.", "properties": {"barrier for electrons": {"bar": "missed, with only five measured junctions and four independent changes, where it asks for six of each (their error in a change was 0.13 eV, against 0.29 for predicting none)", "least_change_taken_as_resolved": "0.3 eV"}}, "failed": {"barrier for holes": "an error in a change of 1.12 eV, against a bar of 0.35 and 1.07 for predicting no change, mostly through three doubtful measurements among nine"}}, "caution": "Some of these results are doubtful; see the notes after them.", "first": {"name": "PtSTe", "formula": "PtTeS", "structure_type": "octahedra, like CdI₂", "edges_against_the_facing_vacuum_eV": {"r2SCAN": {"valence": -4.989, "conduction": -3.911}, "HSE06": {"valence": -5.158, "conduction": -3.717}, "HSE06_with_spin_orbit_shift": {"valence": -4.976, "conduction": -3.746}}, "edges_in_this_cell's_zone": ["Γ", "K"], "gap_eV": 1.23, "least_direct_gap_eV": 1.786, "vacuum_rise_from_far_to_facing_side_eV": -1.621, "before_relaxing": {"symbols": ["S", "Pt", "Te"], "cell": [[3.4463, 0.0, 0.0], [-1.72315, 2.984583, 0.0], [0.0, 0.0, 17.243592]], "positions": [[-0.0, 1.989722, 7.0], [0.0, 0.0, 8.359818], [1.72315, 0.994861, 10.243592]]}, "relaxed": {"symbols": ["S", "Pt", "Te"], "cell": [[3.755893, 0.0, 0.0], [-1.877947, 3.252699, 0.0], [0.0, 0.0, 16.6527]], "positions": [[-0.0, 2.168466, 7.0], [-0.0, 0.0, 8.208981], [1.877947, 1.084233, 9.6527]]}}, "second": {"name": "Mo0.75W0.25Te2", "formula": "Mo3WTe8", "structure_type": "trigonal prisms, with the metals ordered in a 2×2 cell", "edges_against_the_facing_vacuum_eV": {"r2SCAN": {"valence": -4.986, "conduction": -3.826}, "HSE06": {"valence": -5.167, "conduction": -3.675}, "HSE06_with_spin_orbit_shift": {"valence": -5.002, "conduction": -3.675}}, "edges_in_this_cell's_zone": ["K", "K"], "gap_eV": 1.328, "least_direct_gap_eV": 1.328, "vacuum_rise_from_far_to_facing_side_eV": 0.0, "before_relaxing": {"symbols": ["Te", "Mo", "Te", "Te", "Mo", "Te", "Te", "Mo", "Te", "Te", "W", "Te"], "cell": [[7.1788, 0.0, 0.0], [-3.5894, 6.217023, 0.0], [0.0, 0.0, 17.58497]], "positions": [[0.0, 2.072341, 7.0], [0.0, 0.0, 8.792485], [0.0, 2.072341, 10.58497], [-1.7947, 5.180853, 7.0], [-1.7947, 3.108512, 8.792485], [-1.7947, 5.180853, 10.58497], [3.5894, 2.072341, 7.0], [3.5894, 0.0, 8.792485], [3.5894, 2.072341, 10.58497], [1.7947, 5.180853, 7.0], [1.7947, 3.108512, 8.792485], [1.7947, 5.180853, 10.58497]]}, "relaxed": {"symbols": ["Te", "Mo", "Te", "Te", "Mo", "Te", "Te", "Mo", "Te", "Te", "W", "Te"], "cell": [[7.085791, 0.0, 0.0], [-3.542896, 6.136475, 0.0], [0.0, 0.0, 17.594649]], "positions": [[-0.000804, 2.045028, 7.001864], [-3.540286, 6.134969, 8.797324], [-0.000804, 2.045028, 10.592785], [-1.771448, 5.113729, 7.0], [-1.771448, 3.071251, 8.797324], [-1.771448, 5.113729, 10.594649], [3.543699, 2.045028, 7.001864], [-0.00261, 6.134969, 8.797324], [3.543699, 2.045028, 10.592785], [1.771448, 5.114657, 7.001864], [1.771448, 3.068238, 8.797324], [1.771448, 5.114657, 10.592785]]}}, "alignment": "type I, with both carriers lowest in PtSTe", "barriers_from_first_into_second_eV": {"electron": 0.018, "hole": 0.079}, "stack": {"principal_strains": [[0.0235, 0.0235], [-0.022, -0.022]], "spacing_A": 3.901, "rigid_binding_meV_per_A2": 15.8, "rise_of_second_sheet_by_the_dipole_eV": -0.053, "before_relaxing": {"symbols": ["S", "Pt", "Te", "S", "Pt", "Te", "S", "Pt", "Te", "S", "Pt", "Te", "S", "Pt", "Te", "S", "Pt", "Te", "S", "Pt", "Te", "S", "Pt", "Te", "S", "Pt", "Te", "S", "Pt", "Te", "S", "Pt", "Te", "S", "Pt", "Te", "S", "Pt", "Te", "Te", "Mo", "Te", "Te", "Mo", "Te", "Te", "Mo", "Te", "Te", "W", "Te", "Te", "Mo", "Te", "Te", "Mo", "Te", "Te", "Mo", "Te", "Te", "W", "Te", "Te", "Mo", "Te", "Te", "Mo", "Te", "Te", "Mo", "Te", "Te", "W", "Te", "Te", "Mo", "Te", "Te", "Mo", "Te", "Te", "Mo", "Te", "Te", "W", "Te"], "cell": [[13.860399, 0.0, 0.0], [-6.9302, 12.003456, 0.0], [0.0, 0.0, 23.829349]], "positions": [[-1.599277, 9.541208, 7.0], [-3.198554, 11.080113, 8.208981], [-3.731646, 8.925646, 9.6527], [2.132369, 8.617866, 7.0], [0.533092, 10.156771, 8.208981], [-1e-06, 8.002304, 9.6527], [5.864015, 7.694523, 7.0], [4.264738, 9.233428, 8.208981], [3.731645, 7.078961, 9.6527], [9.59566, 6.77118, 7.0], [7.996384, 8.310085, 8.208981], [7.463291, 6.155618, 9.6527], [-0.533093, 5.847837, 7.0], [-2.132369, 7.386742, 8.208981], [-2.665462, 5.232275, 9.6527], [3.198553, 4.924495, 7.0], [1.599277, 6.463399, 8.208981], [1.066184, 4.308932, 9.6527], [6.930199, 4.001152, 7.0], [5.330923, 5.540057, 8.208981], [4.79783, 3.38559, 9.6527], [10.661845, 3.077809, 7.0], [9.062568, 4.616714, 8.208981], [8.529476, 2.462247, 9.6527], [0.533092, 2.154466, 7.0], [-1.066185, 3.693371, 8.208981], [12.261122, 1.538904, 9.6527], [4.264738, 1.231123, 7.0], [2.665461, 2.770028, 8.208981], [2.132369, 0.615561, 9.6527], [7.996384, 0.307781, 7.0], [6.397107, 1.846686, 8.208981], [-1.066185, 11.695675, 9.6527], [4.79783, 11.387894, 7.0], [10.128753, 0.923343, 8.208981], [2.665461, 10.772332, 9.6527], [-5.330923, 10.464551, 7.0], [0.0, 0.0, 8.208981], [6.397107, 9.848989, 9.6527], [-1.42255, 5.172348, 16.827485], [3.772548, 6.170254, 15.032025], [-1.42255, 5.172348, 13.236564], [2.04255, 5.17144, 16.829349], [0.312552, 6.170254, 15.032025], [2.04255, 5.17144, 13.2347], [10.704513, 2.170122, 16.827485], [2.04255, 3.173811, 15.032025], [10.704513, 2.170122, 13.236564], [0.310786, 2.170122, 16.827485], [-1.42255, 3.170863, 15.032025], [0.310786, 2.170122, 13.236564], [5.50765, 5.172348, 16.827485], [10.702747, 6.170254, 15.032025], [5.50765, 5.172348, 13.236564], [8.972749, 5.17144, 16.829349], [7.242752, 6.170254, 15.032025], [8.972749, 5.17144, 13.2347], [3.774314, 2.170122, 16.827485], [8.97275, 3.173811, 15.032025], [3.774314, 2.170122, 13.236564], [7.240985, 2.170122, 16.827485], [5.50765, 3.170863, 15.032025], [7.240985, 2.170122, 13.236564], [-4.887649, 11.174076, 16.827485], [0.307448, 12.171982, 15.032025], [-4.887649, 11.174076, 13.236564], [-1.42255, 11.173168, 16.829349], [-3.152547, 12.171982, 15.032025], [-1.42255, 11.173168, 13.2347], [7.239414, 8.17185, 16.827485], [-1.422549, 9.175539, 15.032025], [7.239414, 8.17185, 13.236564], [-3.154314, 8.17185, 16.827485], [-4.887649, 9.172591, 15.032025], [-3.154314, 8.17185, 13.236564], [2.04255, 11.174076, 16.827485], [7.237647, 12.171982, 15.032025], [2.04255, 11.174076, 13.236564], [5.507649, 11.173168, 16.829349], [3.777652, 12.171982, 15.032025], [5.507649, 11.173168, 13.2347], [0.309214, 8.17185, 16.827485], [5.50765, 9.175539, 15.032025], [0.309214, 8.17185, 13.236564], [3.775885, 8.17185, 16.827485], [2.04255, 9.172591, 15.032025], [3.775885, 8.17185, 13.236564]]}, "relaxed": {"symbols": ["S", "Pt", "Te", "S", "Pt", "Te", "S", "Pt", "Te", "S", "Pt", "Te", "S", "Pt", "Te", "S", "Pt", "Te", "S", "Pt", "Te", "S", "Pt", "Te", "S", "Pt", "Te", "S", "Pt", "Te", "S", "Pt", "Te", "S", "Pt", "Te", "S", "Pt", "Te", "Te", "Mo", "Te", "Te", "Mo", "Te", "Te", "Mo", "Te", "Te", "W", "Te", "Te", "Mo", "Te", "Te", "Mo", "Te", "Te", "Mo", "Te", "Te", "W", "Te", "Te", "Mo", "Te", "Te", "Mo", "Te", "Te", "Mo", "Te", "Te", "W", "Te", "Te", "Mo", "Te", "Te", "Mo", "Te", "Te", "Mo", "Te", "Te", "W", "Te"], "cell": [[13.860399, 0.0, 0.0], [-6.9302, 12.003456, 0.0], [0.0, 0.0, 24.121503]], "positions": [[-1.599345, 9.541096, 7.000282], [-3.1995, 11.08077, 8.173536], [-3.736455, 8.928985, 9.559418], [2.1326, 8.61631, 7.000202], [0.534707, 10.157008, 8.170832], [-0.003399, 8.000643, 9.55285], [5.865091, 7.692974, 7.000877], [4.265689, 9.231706, 8.173392], [3.732363, 7.072356, 9.561051], [9.593198, 6.770469, 7.000846], [7.994106, 8.309207, 8.173977], [7.462091, 6.155112, 9.567233], [-0.534816, 5.847954, 7.000788], [-2.135315, 7.387289, 8.17215], [-2.671974, 5.233807, 9.562269], [3.19954, 4.924364, 7.001526], [1.599429, 6.460493, 8.172905], [1.063808, 4.306852, 9.56276], [6.930198, 4.002959, 7.0], [5.333011, 5.539698, 8.173596], [4.80151, 3.388176, 9.565608], [10.660363, 3.077485, 7.001831], [9.061565, 4.616693, 8.173765], [8.531689, 2.464981, 9.563693], [0.532517, 2.154028, 7.001954], [-1.066509, 3.693466, 8.176237], [12.261398, 1.538406, 9.565244], [4.265221, 1.233497, 7.001775], [2.666937, 2.769706, 8.17599], [2.133668, 0.61833, 9.563638], [7.997318, 0.309236, 7.001478], [6.397439, 1.84963, 8.172902], [-1.062061, 11.700824, 9.555096], [4.799753, 11.386717, 7.001376], [10.129732, 0.92506, 8.174872], [2.670175, 10.768967, 9.55664], [-5.33103, 10.465201, 7.001188], [-0.00044, -0.000294, 8.1774], [6.397458, 9.845476, 9.564733], [-1.422264, 5.172968, 17.116872], [3.774282, 6.172667, 15.289209], [-1.417419, 5.17465, 13.463789], [2.044126, 5.171039, 17.118805], [0.314749, 6.169562, 15.293612], [2.046292, 5.176568, 13.460809], [10.702661, 2.169849, 17.115471], [2.04239, 3.174778, 15.287899], [10.699294, 2.169457, 13.459706], [0.312703, 2.168909, 17.115122], [-1.422117, 3.17008, 15.287404], [0.313551, 2.169416, 13.458522], [5.508407, 5.174859, 17.114883], [-3.15673, 6.166635, 15.290206], [5.50746, 5.176776, 13.455436], [8.972133, 5.170675, 17.117297], [7.243569, 6.169674, 15.286078], [8.973627, 5.168937, 13.454243], [3.77222, 2.169922, 17.115725], [8.970758, 3.173149, 15.287659], [3.770608, 2.167611, 13.460092], [7.241669, 2.170644, 17.116291], [5.505607, 3.172222, 15.287184], [7.236562, 2.167239, 13.461189], [-4.88851, 11.175517, 17.116135], [7.234277, 0.169232, 15.294562], [-4.886893, 11.171331, 13.461691], [-1.42395, 11.17357, 17.121503], [3.775374, 0.168045, 15.291475], [-1.425753, 11.16802, 13.470873], [7.238211, 8.170115, 17.115021], [-1.422817, 9.173665, 15.297186], [7.239852, 8.169715, 13.457185], [-3.153635, 8.168975, 17.117916], [-4.886311, 9.170632, 15.288873], [-3.147416, 8.164893, 13.467411], [2.042929, 11.177765, 17.119018], [0.307411, 0.16844, 15.287592], [2.036386, 11.179142, 13.471329], [5.508254, 11.173695, 17.118071], [10.707333, 0.169868, 15.290378], [5.505505, 11.175112, 13.458324], [0.308484, 8.170256, 17.120063], [5.509789, 9.177411, 15.288875], [0.310391, 8.173089, 13.476086], [3.779655, 8.171087, 17.117356], [2.044535, 9.175319, 15.295436], [3.7784, 8.177469, 13.465058]]}}, "notes_on_the_results": {"known_limit": "The telluride alloy of Mo and W is in its prismatic form. Grown crystals with over about 8% of W are distorted semimetals instead (Rhodes et al., arXiv:1610.02480).", "warnings": ["One barrier is too near zero for this method to settle the type of alignment."]}, "run_times": ["r²SCAN+rVV10 relaxation of a free sheet in VASP, on 8×8 k-points (3 atoms): 341 s on 16 vCPUs (Intel Xeon).", "r²SCAN and HSE06 bands of a free sheet in VASP, on 12×12 k-points (3 atoms): 122 s on 16 vCPUs (AMD EPYC).", "r²SCAN bands of a free sheet with spin–orbit coupling in VASP, on 24×24 k-points (3 atoms): 206 s on 16 vCPUs (Intel Xeon).", "r²SCAN+rVV10 relaxation of a free sheet in VASP, on 5×5 k-points (12 atoms): 1,678 s on 16 vCPUs (AMD EPYC).", "r²SCAN and HSE06 bands of a free sheet in VASP, on 6×6 k-points (12 atoms): 240 s on 60 vCPUs (AMD EPYC).", "r²SCAN bands of a free sheet with spin–orbit coupling in VASP, on 6×6 k-points (12 atoms): 184 s on 60 vCPUs (Intel Xeon).", "r²SCAN+rVV10 search for the stack's spacing in VASP, on 2×2 k-points (87 atoms): 2,264 s on 60 vCPUs (Intel Xeon).", "r²SCAN+rVV10 relaxation of the stack in VASP, on 2×2 k-points (87 atoms): 1,663 s on 60 vCPUs (Intel Xeon).", "r²SCAN+rVV10 energy and dipole of the stack in VASP, on 2×2 k-points (87 atoms): 723 s on 60 vCPUs (Intel Xeon).", "r²SCAN+rVV10 energy and dipole of the stack's lower sheet in VASP, on 2×2 k-points (39 atoms): 360 s on 60 vCPUs (AMD EPYC).", "r²SCAN+rVV10 energy and dipole of the stack's upper sheet in VASP, on 2×2 k-points (48 atoms): 868 s on 60 vCPUs (AMD EPYC)."]}